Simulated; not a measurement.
{"formula": "Ir3Si2", "space_group": "P-3m1", "property": "electric field gradients and quadrupole couplings", "method": {"name": "r²SCAN", "program": "dft", "known_error": "These runs use's own PAW data, which differ from the ground state's."}, "notes": ["The gradients are for atoms at rest. Vzz is the tensor's principal value of largest size. A coupling is the size of eQVzz/h, for the isotope's tabulated quadrupole moment Q (Stone, IAEA, INDC(NDS)-0833, 2021). A site's number counts its element's sites in the structure's order.", "Spin–orbit coupling is left out, which can move the gradients at and beside Ir. In our tests it moved some heavy elements' by next to nothing, and Bi's in Bi₂Se₃ by over half."], "caution": "Some of these results are doubtful; see the notes after them.", "structure": {"cell": {"a": 3.976, "c": 5.152}, "sites": [["Ir", "1a", 0, 0, 0], ["Ir", "2d", "1/3", "2/3", 0.3272], ["Si", "2d", "1/3", "2/3", 0.7952]], "relaxed_in": "r²SCAN", "starting_structure": "a calculated one from the Open Quantum Materials Database"}, "values": {"sites": {"Ir1": {"Vzz_1e21_V_per_m2": -6.83, "asymmetry": 0.0, "Vzz_axis": "along c", "isotope": "191Ir", "quadrupole_coupling_size_MHz": 135, "highest_NQR_line_MHz": 67.4}, "Ir2": {"Vzz_1e21_V_per_m2": 2.39, "asymmetry": 0.0, "Vzz_axis": "along c (towards a neighbouring Si)", "isotope": "191Ir", "quadrupole_coupling_size_MHz": 47.2, "highest_NQR_line_MHz": 23.6}, "Si": {"Vzz_1e21_V_per_m2": 2.52, "asymmetry": 0.0}}}, "ground_state": {"method": "r²SCAN", "program": "dft", "energy_above_hull_meV_per_atom": 0, "magnetic_order": "none"}, "notes_on_the_results": {"notes": ["By Löwdin's projections in the DFT code, Ir1's d orbitals hold 8.13 electrons, and dxy + dx²−y² − (dxz + dyz)/2 − dz² is −0.14, with z along the axis of Vzz; Ir2's d orbitals hold 8.10 electrons, and dxy + dx²−y² − (dxz + dyz)/2 − dz² is +0.06, with z along the axis of Vzz. These counts move charge from anions to cations, so they compare only between sites with like neighbours, and to about 0.03 electron. A positive imbalance makes Vzz more positive, but uneven p orbitals, which aren't counted, often outweigh it.", "The gradient at Ir1 and Ir2 is less sure than the known error says.", "At Si, a coarser mesh of k-points may change the gradient by up to a quarter, or by 0.04 × 10²¹ V/m² where it is small."]}, "run_times": {"this_property": ["r²SCAN single point with electric field gradients (5 atoms, 6,174 k-points): 55 s on 4 vCPUs (Intel Xeon).", "r²SCAN single point with electric field gradients on a coarser k-mesh as a check (5 atoms, 3,328 k-points): 10 s on 4 vCPUs (Intel Xeon).", "r²SCAN single point (5 atoms, 1,470 k-points): 13 s on 4 vCPUs (Intel Xeon).", "Together these used 5.2 vCPU-minutes."]}}